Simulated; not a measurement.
{"formula": "Cs2ThBr6", "space_group": "Fm-3m", "property": "electric field gradients and quadrupole couplings", "method": {"name": "r²SCAN+rVV10", "program": "dft", "known_error": "In our tests on 74 crystals, 83 quadrupole couplings of various elements lay typically 10% from the measured ones, and within 25% four times in five, though small ones can be far off."}, "notes": ["The gradients are for atoms at rest. Vzz is the tensor's principal value of largest size. A coupling is the size of eQVzz/h, for the isotope's tabulated quadrupole moment Q (Stone, IAEA, INDC(NDS)-0833, 2021).", "Spin–orbit coupling is left out, which can move the gradients at and beside Th. In our tests it moved some heavy elements' by next to nothing, and Bi's in Bi₂Se₃ by over half.", "The remaining notes are on the crystal's structure and ground state.", "The gap of a halide in r²SCAN+rVV10 is typically 25 to 35% too narrow, by our tests.", "With spin–orbit coupling a gap in r²SCAN+rVV10 is usually too narrow, so it needn't be nearer the real one than the gap without."], "values": {"sites": {"Cs": {"Vzz_1e21_V_per_m2": 0.0}, "Th": {"Vzz_1e21_V_per_m2": 0.0}, "Br": {"Vzz_1e21_V_per_m2": 2.13, "asymmetry": 0.0, "Vzz_axis": "along ⟨100⟩ (towards a neighbouring Th)", "isotope": "79Br", "quadrupole_coupling_size_MHz": 15.9, "highest_NQR_line_MHz": 7.96}}}, "structure": {"cell": {"a": 11.111}, "sites": [["Cs", "8c", 0.25, 0.25, 0.25], ["Th", "4a", 0, 0, 0], ["Br", "24e", 0.2548, 0, 0]], "relaxed_in": "r²SCAN+rVV10", "starting_structure": "a calculated one from the Open Quantum Materials Database"}, "ground_state": {"method": "r²SCAN+rVV10", "program": "dft", "energy_above_hull_meV_per_atom": 0, "magnetic_order": "none"}, "notes_on_the_results": {"notes": ["Among the atoms of Br, Vzz lies along 3 different directions.", "By Löwdin's projections, Br's p orbital along the axis of Vzz holds 1.73 electrons, and the two across it 1.80 each on average. These counts move charge from anions to cations, so they compare only between sites with like neighbours, and to about 0.03 electron. In our tests an imbalance of under 0.2 electron followed the gradient poorly."]}, "run_times": {"this_property": ["r²SCAN+rVV10 single point with electric field gradients (9 atoms, 5×5×5 k-mesh): 9 s on 4 vCPUs (AMD EPYC).", "r²SCAN+rVV10 single point (9 atoms, 5×5×5 k-mesh): 16 s on 4 vCPUs (Intel Xeon).", "Together these used 1.7 vCPU-minutes."]}}